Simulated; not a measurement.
{"formula": "SmRh4B4", "space_group": "P4_2/nmc", "property": "electric field gradients and quadrupole couplings", "method": {"name": "r²SCAN", "program": "our DFT code", "known_error": "In our tests on 74 crystals, 83 quadrupole couplings of various elements lay typically 10% from the measured ones, and within 25% four times in five, though small ones can be far off."}, "notes": ["The gradients are for atoms at rest. Vzz is the tensor's principal value of largest size. A coupling is the size of eQVzz/h, for the isotope's tabulated quadrupole moment Q (Stone, IAEA, INDC(NDS)-0833, 2021).", "In our tests on five metals of lanthanides with 4f in the core, each relaxed in both codes, our DFT code's and VASP's gradients at atoms other than the lanthanide and Pt differed by up to a quarter, and small ones and their asymmetries by more.", "Any hyperfine field from the 4f moments of Sm is left out.", "The remaining notes are on the crystal's structure and ground state.", "A real form can lie above another if it is made at high pressure or temperature. DFT can also misrank two forms, as r²SCAN puts rutile above anatase, and hcp Co above bcc.", "Sm is calculated as trivalent, with its 4f electrons held in the core, so their moment and levels are left out. Its PAW file is pslibrary's, regenerated with an added f projector that was set by agreement with VASP."], "caution": "Some of these results are doubtful; see the notes after them.", "structure": {"origin_choice": 2, "cell": {"a": 5.327, "c": 7.465}, "sites": [["Sm", "2a", 0.75, 0.25, 0.75], ["Rh", "8g", 0.25, 0.5017, 0.6061], ["B", "8g", 0.25, 0.0804, 0.9018]], "relaxed_in": "r²SCAN", "starting_structure": "a calculated one from the Materials Project"}, "values": {"sites": {"Sm": {"Vzz_1e21_V_per_m2": null}, "Rh": {"Vzz_1e21_V_per_m2": -3.02, "asymmetry": 0.62}, "B": {"Vzz_1e21_V_per_m2": -0.41, "asymmetry": 0.49, "Vzz_axis": "at 21° to its shortest bond (to B)", "isotope": "11B", "quadrupole_coupling_size_MHz": 0.404, "highest_NQR_line_MHz": 0.21}}}, "ground_state": {"method": "r²SCAN", "program": "our DFT code", "energy_above_hull_meV_per_atom": 33, "magnetic_order_without_4f_moments": "none"}, "notes_on_the_results": {"notes": ["In 10²¹ V/m², Vzz comes out as −10.5 (asymmetry 0.00) at Sm. That isn't given as a value, since the 4f electrons are frozen as a round shell, which leaves out their own gradient.", "By Löwdin's projections, B's p orbital along the axis of Vzz holds 0.87 electrons, and the two across it 0.84 each on average. These counts move charge from anions to cations, so they compare only between sites with like neighbours, and to about 0.03 electron. In our tests an imbalance of under 0.2 electron followed the gradient poorly.", "At Rh, a coarser mesh of k-points may change the gradient by up to a quarter, or by 0.04 × 10²¹ V/m² where it is small.", "The remaining notes are on the crystal's structure and ground state.", "Another structure of this formula, one built by analogy with a form of SmIr₄B₄, in space group P4_2/n, lies 32 meV per atom below the crystal."]}, "run_times": {"this_property": ["Our DFT code, r²SCAN single point with electric field gradients (18 atoms, 864 k-points): 15 s on 16 vCPUs (AMD EPYC).", "Our DFT code, r²SCAN single point with electric field gradients (18 atoms, 400 k-points): 22 s on 4 vCPUs (AMD EPYC).", "Our DFT code, r²SCAN single point (18 atoms, 400 k-points): 40 s on 4 vCPUs (AMD EPYC).", "Together these used 8.1 vCPU-minutes."]}}